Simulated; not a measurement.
{"reaction": "MoCl5I → MoCl5 + I", "what": "Loss of I from pentachloroiodomolybdenum as a radical, in the gas", "about": "Each species is calculated as one uncharged molecule in vacuum, in its lowest form found, whatever its form in a real solid, liquid or vapour. Molecules are chosen to fill series, and some have never been made.", "series": ["Loss of X from MoCl5X as a radical, in the gas", "Loss of I from MoIZ5 as a radical, in the gas"], "method": {"program": "The DFT code, in Gaussian basis sets, with all electrons and scalar relativity (X2C).", "structures": "Shapes, conformers and spins were searched with the learned potential OrbMol-v2. The lowest few of each spin were then relaxed in PBE0-D3(BJ), which also gave the harmonic vibrations. That used x2c-TZVPPall on C and H, and the energies' basis on other atoms.", "energies": "Single points on those structures, each with a search for lower electronic states, in x2c-TZVPPall (quadruple zeta from K on) with added diffuse functions, and with no counterpoise correction. Open shells are unrestricted, and so is a singlet where that lowers it. Each species has the spin that is lowest in ωB97M-V, which is the main method. ωB97M(2) is a double hybrid. Its second-order term can fail badly for a partly filled d shell, above all in the first row.", "CCSD(T)": "On restricted Hartree–Fock orbitals, in x2c-TZVPPall, plus MP2's change on going to x2c-QZVPPall with added diffuse functions. Hf to Hg instead have cc-pwCVTZ-PP and cc-pwCVQZ-PP, with core potentials. The valence is correlated, with any shells just under it, and the rest is frozen. It isn't extrapolated to a complete basis.", "thermal_terms": "An ideal gas at 1 bar, of rigid rotors with PBE0-D3(BJ)'s unscaled harmonic vibrations. The entropy of modes under about 100 cm⁻¹ is damped by Grimme's formula. Only one conformer counts, so entropies and free energies of floppy molecules are rough. All the methods share these terms, and the spin–orbit shift.", "charges_and_bond_orders": "Intrinsic charges and spin populations come from the DFT code's own form of intrinsic atomic orbitals, and bond orders are Wiberg–Mayer indices in similar orbitals.", "spin_orbit_coupling": "Its shift is that of self-consistent two-component PBE0, in a triple-zeta basis with spin–orbit core potentials on heavy atoms. A light degenerate radical has its first-order lowering instead, and a free F, Cl or Br atom has its hydride's shift plus that lowering (an atom's from the DFT code's built-in PBE atom)."}, "check_against_measurements": "On 30 measured transition metals' bond enthalpies (nearly all to F, Cl or methyl, and none of them to Zr or Hf), ωB97M-V is off by a mean of 18 kJ/mol (4.8%), and passes the marks that were set beforehand. Its changes between like molecules are 23% off, and 47 of the 49 clear ones have the right sign. The other methods' mean errors are PBE0-D3(BJ) 3.7%, r²SCAN-D4 6.2%, ωB97M(2) 5.3%, CCSD(T) 3.8% on 25. CCSD(T)'s leaves out 1 case with a free Cu atom or opposed spins, withheld by a rule made after this check showed that such values can be far off.", "check_of_the_search": "Of 139 random reactions that were searched again, with 2.5 times the effort and other random starts, 0 of 263 species and 2 of 32 saddles came out over 4 kJ/mol lower. The largest fall in a barrier was 41 kJ/mol (13%). The reaction enthalpies moved by a mean of 0.1 kJ/mol (0.04%). That leaves out 1 whose repeat hadn't ended.", "doubts": ["Some of these results are doubtful; see the notes after them."], "products_less_reactants": {"enthalpy_at_298_K_kJ_per_mol": {"ωB97M-V": -56.1, "PBE0-D3(BJ)": 2.8, "r²SCAN-D4": 35.1, "ωB97M(2)": 8.7, "CCSD(T)": -6.2}, "agreement": "The 5 values disagree on its sign. They span 91 kJ/mol, or 162% of ωB97M-V's.", "its_parts_kJ_per_mol": {"ωB97M-V electronic energy": -26.0, "spin–orbit shift": -29.5, "PBE0-D3(BJ) zero-point energy": -1.4, "heating to 298 K": 0.7}, "PBE0-D3(BJ)_entropy_at_298_K_J_per_mol_K": 136, "ωB97M-V_Gibbs_energy_at_1_bar_kJ_per_mol": {"298 K": -97, "500 K": -125, "700 K": -154}, "D3(BJ)_dispersion's_part_of_PBE0's_value_kJ_per_mol": 17.5}, "the_broken_bond_in_PBE0-D3(BJ)": {"ligand": "I", "distances_Å": {"Mo–I": 2.654}, "bond_order": 1.07, "relaxed_force_constant_N_per_m": 130, "ligand's_intrinsic_charge_e": -0.06, "ligand's_Bader_charge_e": -0.18, "electronic_energy_to_part_the_unrelaxed_fragments_kJ_per_mol": 134, "their_relaxation_afterwards_kJ_per_mol": {"the rest": -100, "the ligand": 0}}, "ceilings_on_the_rate": {"method": "A rough ceiling, as no path was searched: the equilibrium constant, times the rate at which the two products would rejoin if every collision of hard spheres 5 Å across did so, and at most kT/h. A barrier to rejoining, a change of spin or the need to line up makes the real rate lower, perhaps by powers of ten. It's the forward rate alone, in the high-pressure limit, so a small molecule at a reactor's pressure can be far slower, and a surface far faster. The rates aren't checked against measurements, and an error of 10 kJ/mol changes one 8-fold at 300 °C. The methods share their entropies, whose error can be tenfold too, and isn't in the spread.", "200 °C": {"log10_of_the_rate_per_s": {"ωB97M-V": 13.0, "PBE0-D3(BJ)": 13.0, "r²SCAN-D4": 12.9, "ωB97M(2)": 13.0, "CCSD(T)": 13.0}, "spread_across_methods_in_powers_of_ten": 0.1, "at the cap that kT/h sets": ["ωB97M-V", "PBE0-D3(BJ)", "ωB97M(2)", "CCSD(T)"]}, "300 °C": "In every method it's at the cap that kT/h sets, 10^13.1 per s, so the energies don't limit it.", "400 °C": "In every method it's at the cap that kT/h sets, 10^13.1 per s, so the energies don't limit it."}, "species": [{"species": "MoCl5I", "name": "pentachloroiodomolybdenum", "formula": "Cl5IMo", "spin": "singlet", "starts_relaxed": {"by the learned potential": 16, "by DFT, until clearly higher": 3}, "in_PBE0-D3(BJ)": {"bonds_to_the_centre": [{"ligand": "Cl", "count": 5, "distances_Å": {"Mo–Cl": 2.283}, "bond_order": 0.92, "relaxed_force_constant_N_per_m": 190, "ligand's_intrinsic_charge_e": -0.23}, {"ligand": "I", "count": 1, "distances_Å": {"Mo–I": 2.654}, "bond_order": 1.07, "relaxed_force_constant_N_per_m": 130, "ligand's_intrinsic_charge_e": -0.06}], "angles_degrees": {"Cl–Mo–Cl": [90, 179], "Cl–Mo–I": [90, 180]}, "centre's_charge_e": {"intrinsic": 1.18, "Bader": 2.19}, "dipole_moment_D": 1.07, "highest_filled_level_eV": -8.19, "orbital_gap_eV": 2.46, "zero_point_energy_kJ_per_mol": 19.0, "entropy_at_298_K_J_per_mol_K": 446, "strongest_harmonic_infrared_bands_[cm⁻¹,km/mol]": [[150, 27], [191, 81], [339, 84], [387, 516]], "atoms_Å": "Mo 0.000 0.000 0.000; Cl -0.538 -0.143 2.214; Cl 0.542 0.112 -2.214; Cl 0.304 -2.267 -0.056; Cl 2.198 0.265 0.551; Cl -2.194 -0.296 -0.553; I -0.353 2.629 0.067"}}, {"species": "MoCl5", "name": "molybdenum pentachloride", "formula": "Cl5Mo", "spin": "doublet", "⟨S²⟩_in_ωB97M-V": 0.757, "starts_relaxed": {"by the learned potential": 16, "by DFT, until clearly higher": 6}, "in_PBE0-D3(BJ)": {"bonds_to_the_centre": [{"ligand": "Cl", "count": 2, "distances_Å": {"Mo–Cl": 2.229}, "bond_order": 1.02, "relaxed_force_constant_N_per_m": 234, "ligand's_intrinsic_charge_e": -0.21}, {"ligand": "Cl", "count": 2, "distances_Å": {"Mo–Cl": 2.291}, "bond_order": 0.89, "relaxed_force_constant_N_per_m": 210, "ligand's_intrinsic_charge_e": -0.31}, {"ligand": "Cl", "count": 1, "distances_Å": {"Mo–Cl": 2.205}, "bond_order": 1.07, "relaxed_force_constant_N_per_m": 226, "ligand's_intrinsic_charge_e": -0.17}], "angles_degrees": {"Cl–Mo–Cl": [89, 93, 119, 121, 174]}, "centre's_charge_e": {"intrinsic": 1.2, "Bader": 2.09}, "centre's_intrinsic_spin_population": 0.89, "dipole_moment_D": 0.82, "highest_filled_level_eV": -7.73, "orbital_gap_eV": 2.44, "zero_point_energy_kJ_per_mol": 17.7, "entropy_at_298_K_J_per_mol_K": 401, "strongest_harmonic_infrared_bands_[cm⁻¹,km/mol]": [[151, 13], [180, 4], [396, 198], [429, 148], [452, 115]], "atoms_Å": "Mo 0.000 0.000 0.000; Cl -1.721 0.029 -1.417; Cl -1.262 -1.284 1.418; Cl 0.102 1.559 1.590; Cl 1.571 -1.539 -0.168; Cl 1.106 1.438 -1.401"}}, {"species": "I", "name": "iodine atom", "formula": "I", "smiles": "[I]", "spin": "doublet", "⟨S²⟩_in_ωB97M-V": 0.753}], "notes_on_the_results": {"doubts": ["ωB97M-V's reaction energy is 50 kJ/mol below CCSD(T)'s 24 (both electronic), so the main value is unsure."]}, "run_times": ["search over shapes, conformers and spins, with the learned potential OrbMol-v2, 2 runs (6 to 7 atoms): 19 to 22 s each on 4 vCPUs (AMD EPYC).", "PBE0-D3(BJ) relaxations and vibrations, in the DFT code (7 atoms): 442 s on 8 vCPUs (AMD EPYC).", "single points in four functionals, with PBE0's charges and bond orders, in the DFT code (7 atoms): 265 s on 8 vCPUs (AMD EPYC).", "PBE0-D3(BJ) relaxations and vibrations, in the DFT code, 2 runs (1 to 6 atoms): 6 to 1,957 s each on 4 vCPUs (AMD EPYC).", "single points in four functionals, with PBE0's charges and bond orders, in the DFT code, 2 runs (1 to 6 atoms): 7 to 144 s each on 4 vCPUs (AMD EPYC).", "PBE0 single points without and with spin–orbit coupling, in the DFT code, 3 runs (1 to 7 atoms): 4 to 94 s each on 4 vCPUs (AMD EPYC).", "CCSD(T) in a triple-zeta basis, and MP2 in a quadruple-zeta one, in the DFT code, 2 runs (6 to 7 atoms): 184 to 484 s each on 16 vCPUs (AMD EPYC).", "CCSD(T) in a triple-zeta basis, and MP2 in a quadruple-zeta one, in the DFT code (1 atoms): 5 s on 4 vCPUs (AMD EPYC).", "PBE0-D3(BJ) single points of the two unrelaxed fragments, in the DFT code (6 atoms): 22 s on 4 vCPUs (AMD EPYC)."]}